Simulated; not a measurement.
{"material": "amorphous Hf₂Si₂O₅N₂", "defect": "interstitial C", "method": "These results are calculated by density functional theory, in the hybrid HSE06 unless a key names another functional. The film is modelled by 6 periodic cells, with no surface, which were chosen from 12 for a low energy, a wide gap and few dangling bonds. First the learned potential PET-MAD-S 1.6 quenched them from the melt at about 70 K/ps, with springs to keep hot anions from pairing. r²SCAN then aged each by keeping whichever of over 100 local disturbances lowered it, and r²SCAN+rVV10 relaxed it to zero stress. Plain r²SCAN then relaxed its atoms once more. Each site is a random hollow of a cell. The film only relaxes about the defect, and isn't melted or annealed with it, so an impurity that was there during growth may be bonded otherwise. The search can move the defect by a bond or more, and to another place at each charge. Our plane-wave PAW DFT code relaxed each charge at fixed volume and spin, first in r²SCAN (500 eV) from distorted starts and from the neighbouring charges' structures, and then in HSE06 (450 eV) from the best of those, at Γ. Spin–orbit coupling and zero-point motion are left out. Charged cells have Kumagai and Oba's correction, and vertical levels that of Gake et al., both in our own code, with the film's dielectric constants from perturbation theory in r²SCAN, at Γ in one to three of its cells.", "known_error": "In our tests, mostly on vacancies, H and main-group guests in oxides and nitrides, a site's thermodynamic level in HSE06 moved by 0.05 eV in VASP at the same structures (root mean square), by 0.2 in a cell four times as large, and by 0.2 with 60% more starts, which moved a mean of six sites by 0.1. Most hardly moved, and a few by 1 eV or more. Those starts moved HSE06's vertical levels by 0.4 eV, and formation energies in both HSE06 and r²SCAN by 0.2, apart from two sites in Si₃N₄. Where we compared them, HSE06's gaps of such cells lay from about 1.5 eV under measured ones (SiO₂ and AlN) to about 1 over (Nb₂O₅), so whether a level near an edge is in a real film's gap isn't settled.", "check_against_measurements": "We found no measured level of an identified defect in an amorphous nitride. In HSE06, eleven vertical levels in amorphous oxides were 0.9 eV from measured absorption, photoemission and detrapping energies (root mean square), which misses our bar of 0.6, though an absorption also has the attraction that these leave out. The error in a change was 1.2 eV, against 2.1 for predicting none. HSE06's thermodynamic levels in two silicate glasses failed against redox potentials in melts: under 80% of pairs were in order, and changes were worse than predicting none. A melt compensates each charge and these cells don't, and the errors follow the defect's charge, by about 1 eV for each unit.", "warnings": [], "definitions": "A level is the Fermi level at which two relaxed charges are equal in energy, whatever barrier lies between them. A vertical level keeps the atoms of its first charge, and has no attraction between electron and hole. Each method's edges are its own highest filled and lowest empty levels of the same cell with nothing added. They can be tail states, and they and the film's own traps can lie on the miscoordinated atoms that a fast quench leaves. U is the level at which a charge gains an electron less that at which it loses one. It is given only at sites where every carrier is on or beside the defect, and the spin on the C changes in both steps with no bond between anions made or broken, so its mean needn't be the difference of the mean levels. A carrier counts as spread if under about half of it lies in a sphere of 15 atoms' volume. So small a cell can't hold a shallow, hydrogen-like state. A state with no unpaired electron is spin-restricted. Each method has its own state of each charge, which is the lowest that it found, except that one with a spread carrier has to be 0.7 eV lower to count, and one with a carrier trapped elsewhere 0.5 eV. Charges that weren't tried can be lower, as the film itself can trap further carriers. A bond is any contact within 0.45 Å of the covalent radii's sum that no third atom bridges at over 80°. Formation energies have the Fermi level at the method's own valence edge, and exchange atoms with graphite. They leave out what the glass itself gained, where undoing the defect shows a gain. If the C held all the change, its formal valence would be the charge. An atom's spin or share is that in its Voronoi cell.", "charges_tried": ["+3", "+2", "+1", "0", "−1", "−2", "−3"], "charges_left_out_as_too_large_for_the_cell": ["+4", "−4"], "site": "2 of 6", "place_angstrom": [10.11, 1.26, 6.05], "the_host_cells_atoms_by_number_of_bonds_in_r2scan": {"Hf": {"5": 5, "6": 8, "7": 7}, "N": {"3": 13, "4": 7}, "O": {"2": 19, "3": 27, "4": 4}, "Si": {"4": 20}}, "structure_before_relaxing_made_from_the_r2scan_host": {"lattice_angstrom": [[11.455, 0.449, -0.121], [0.453, 11.034, -0.232], [-0.119, -0.224, 11.105]], "positions_angstrom": {"Hf1": [3.42, 9.98, 8.93], "Hf2": [8.61, 2.33, 2.65], "Hf3": [7.91, 3.06, 6.14], "Hf4": [0.25, 1.92, 4.17], "Hf5": [-0.2, 7.0, 1.95], "Hf6": [10.84, 3.93, 0.81], "Hf7": [9.55, 0.52, 7.88], "Hf8": [0.76, 9.98, 2.59], "Hf9": [3.11, 8.39, 0.63], "Hf10": [9.37, 10.28, 3.95], "Hf11": [5.69, 11.09, 10.83], "Hf12": [2.98, 0.39, 5.94], "Hf13": [1.41, 6.32, 4.52], "Hf14": [5.5, 1.24, 3.21], "Hf15": [6.29, 0.53, 7.94], "Hf16": [3.27, 5.1, 10.76], "Hf17": [2.29, 0.94, 0.86], "Hf18": [9.76, 4.88, 4.41], "Hf19": [0.36, 7.86, 10.0], "Hf20": [6.05, 4.34, 3.21], "N21": [8.46, 10.96, 8.68], "N22": [3.08, 7.4, 5.21], "N23": [2.16, 9.98, 4.39], "N24": [2.19, 0.65, 9.81], "N25": [6.29, 5.25, 1.44], "N26": [8.78, 5.88, 8.66], "N27": [7.44, 10.06, -0.13], "N28": [10.71, 1.06, 9.57], "N29": [4.09, 0.1, 4.29], "N30": [2.78, 10.25, 1.85], "N31": [2.93, 9.82, 6.92], "N32": [2.13, 4.4, 4.07], "N33": [8.01, 3.86, 4.06], "N34": [10.63, 3.36, 5.56], "N35": [4.58, 7.02, 0.16], "N36": [9.26, 3.08, 7.87], "N37": [-0.98, 0.41, 3.71], "N38": [7.49, 3.8, 10.07], "N39": [7.73, 6.61, -0.03], "N40": [6.3, 3.1, 7.65], "O41": [0.54, 2.04, 8.01], "O42": [11.2, 4.92, 7.79], "O43": [0.82, 2.33, 11.0], "O44": [6.53, 8.11, 1.75], "O45": [3.91, 3.89, 6.26], "O46": [6.66, 2.59, 2.12], "O47": [4.42, 1.39, 6.95], "O48": [11.1, 9.52, 8.19], "O49": [9.49, 1.88, 0.83], "O50": [5.96, 2.63, 5.14], "O51": [1.79, 2.24, 2.57], "O52": [4.78, 4.09, 9.86], "O53": [4.21, 9.72, 10.9], "O54": [8.69, 5.34, 6.08], "O55": [2.98, 4.32, 1.33], "O56": [10.85, 6.48, 3.82], "O57": [11.58, 5.56, 1.39], "O58": [7.63, 0.85, 3.7], "O59": [8.05, 1.13, 6.52], "O60": [10.55, 3.53, 2.95], "O61": [0.82, 8.05, 5.99], "O62": [8.17, 8.98, 4.8], "O63": [8.71, 8.35, 9.28], "O64": [10.08, 4.25, 10.18], "O65": [1.64, 4.99, 6.46], "O66": [6.53, 10.06, 6.5], "O67": [4.14, 8.42, 3.0], "O68": [2.09, 8.86, 9.95], "O69": [10.26, 7.17, 10.86], "O70": [8.84, 4.33, 1.4], "O71": [5.84, 1.65, 9.82], "O72": [10.96, 9.1, 3.27], "O73": [1.96, 2.2, 5.59], "O74": [1.64, 7.04, 2.75], "O75": [5.02, 5.92, 3.86], "O76": [0.81, 6.73, 8.41], "O77": [0.7, 11.24, 0.86], "O78": [10.0, 7.54, 6.67], "O79": [10.16, 10.33, -0.39], "O80": [4.31, 3.11, 3.25], "O81": [2.22, 4.58, 9.08], "O82": [7.4, 7.52, 6.89], "O83": [6.23, 10.66, 1.88], "O84": [4.2, 1.37, 1.28], "O85": [5.68, 8.14, 5.05], "O86": [5.38, 10.52, 8.83], "O87": [10.32, 10.22, 5.98], "O88": [8.74, 9.53, 2.18], "O89": [1.95, 6.81, -0.15], "O90": [0.68, 8.61, 1.0], "Si91": [4.51, 7.39, 4.28], "Si92": [2.3, 8.82, 5.71], "Si93": [6.16, 6.86, 0.78], "Si94": [6.97, 8.68, 5.82], "Si95": [10.39, 0.79, 0.0], "Si96": [8.6, 9.83, 9.92], "Si97": [8.82, 6.91, 10.03], "Si98": [7.32, 9.5, 1.47], "Si99": [8.88, 4.2, 9.13], "Si100": [0.72, 1.46, 9.56], "Si101": [10.81, 3.46, 7.26], "Si102": [5.08, 2.83, 6.51], "Si103": [8.71, 6.62, 7.13], "Si104": [3.57, 9.97, 3.29], "Si105": [2.44, 3.81, 5.62], "Si106": [7.65, 4.93, 0.45], "Si107": [1.17, 5.21, 8.08], "Si108": [10.91, 8.87, 6.72], "Si109": [6.04, 3.24, 9.4], "Si110": [2.82, 3.57, 2.73], "C111": [10.11, 1.26, 6.05]}}, "gap_in_hse06_ev": 4.17, "gap_in_r2scan_ev": 3.25, "levels": [{"charges": "+3/+2", "above_valence_edge_in_hse06_ev": -0.11, "below_conduction_edge_in_hse06_ev": 4.28, "above_valence_edge_in_r2scan_ev": -0.6, "notes_on_hse06": ["Here it lies below the valence edge, so charge +3 is at best metastable.", "Here a carrier lies mainly on the film's atoms beyond the defect's first neighbours at charge +3, in a trap that the film has anyway or that the defect made."]}, {"charges": "+2/+1", "above_valence_edge_in_hse06_ev": 2.37, "below_conduction_edge_in_hse06_ev": 1.8, "above_valence_edge_in_r2scan_ev": 1.76}, {"charges": "+1/0", "above_valence_edge_in_hse06_ev": 2.51, "below_conduction_edge_in_hse06_ev": 1.66, "above_valence_edge_in_r2scan_ev": 1.88, "notes_on_hse06": ["Here neither charge is the lowest anywhere in the gap."]}, {"charges": "0/−1", "above_valence_edge_in_hse06_ev": 2.41, "below_conduction_edge_in_hse06_ev": 1.76, "above_valence_edge_in_r2scan_ev": 1.5, "notes_on_hse06": ["Here neither charge is the lowest anywhere in the gap."]}, {"charges": "−1/−2", "above_valence_edge_in_hse06_ev": 2.04, "below_conduction_edge_in_hse06_ev": 2.13, "above_valence_edge_in_r2scan_ev": 1.51}, {"charges": "−2/−3", "above_valence_edge_in_hse06_ev": 4.33, "below_conduction_edge_in_hse06_ev": -0.16, "above_valence_edge_in_r2scan_ev": 3.64, "notes_on_hse06": ["Here it lies above the conduction edge, so charge −3 is at best metastable.", "Here a carrier lies mainly on the film's atoms beyond the defect's first neighbours at charge −3, in a trap that the film has anyway or that the defect made."]}, {"charges": "+1/−1", "above_valence_edge_in_hse06_ev": 2.46, "below_conduction_edge_in_hse06_ev": 1.71, "above_valence_edge_in_r2scan_ev": 1.69, "notes_on_hse06": ["Here neither charge is the lowest anywhere in the gap."]}, {"charges": "0/−2", "above_valence_edge_in_hse06_ev": 2.23, "below_conduction_edge_in_hse06_ev": 1.95, "above_valence_edge_in_r2scan_ev": 1.5}, {"charges": "+2/−2", "above_valence_edge_in_hse06_ev": 2.33, "below_conduction_edge_in_hse06_ev": 1.84, "above_valence_edge_in_r2scan_ev": 1.66}], "vertical_levels": [{"from_charge": "+2", "to_charge": "+1", "above_valence_edge_in_hse06_ev": 3.41, "below_conduction_edge_in_hse06_ev": 0.77}, {"from_charge": "+1", "to_charge": "+2", "above_valence_edge_in_hse06_ev": 0.85, "below_conduction_edge_in_hse06_ev": 3.32}, {"from_charge": "+1", "to_charge": "0", "above_valence_edge_in_hse06_ev": 3.42, "below_conduction_edge_in_hse06_ev": 0.75}, {"from_charge": "0", "to_charge": "+1", "above_valence_edge_in_hse06_ev": 1.55, "below_conduction_edge_in_hse06_ev": 2.62}, {"from_charge": "−1", "to_charge": "0", "above_valence_edge_in_hse06_ev": 0.61, "below_conduction_edge_in_hse06_ev": 3.56}, {"from_charge": "−1", "to_charge": "−2", "above_valence_edge_in_hse06_ev": 3.02, "below_conduction_edge_in_hse06_ev": 1.15}, {"from_charge": "−2", "to_charge": "−1", "above_valence_edge_in_hse06_ev": 1.09, "below_conduction_edge_in_hse06_ev": 3.08}], "u_by_charge_in_hse06_ev": {"+1": 0.14, "0": -0.1, "−1": -0.37}, "states_in_hse06": [{"charge": "+3", "unpaired_electrons": 1, "carriers": "some trapped elsewhere in the film", "formation_energy_in_r2scan_ev": -0.51, "correction_included_in_hse06_ev": 1.32, "bonds_of_the_added_C": "N at 1.28, N at 1.44, Hf at 2.30 Å", "atoms_with_most_spin": [{"atom": "N35", "spin": 0.75, "from_the_added_atom_angstrom": 6.8, "bonds": "Si at 1.73, Hf at 2.16, Hf at 2.20 Å"}, {"atom": "N25", "spin": 0.13, "from_the_added_atom_angstrom": 8.0, "bonds": "Si at 1.74, Si at 1.75, Hf at 2.05 Å"}], "unpaired_electrons_tried_in_either_method": [1], "starts": {"HSE06": 2, "r²SCAN": 29}, "largest_force_ev_per_angstrom": 0.016, "relaxed_positions_of_atoms_that_moved_over_0.15_angstrom": {"Hf4": [0.6, 2.26, 4.33], "Hf5": [-0.72, 7.12, 1.91], "Hf8": [0.89, 9.6, 2.42], "Hf9": [3.21, 8.38, 0.44], "Hf10": [9.12, 10.0, 3.96], "Hf11": [5.62, 11.1, 10.55], "Hf13": [1.24, 6.38, 4.38], "Hf14": [5.35, 1.18, 3.13], "Hf16": [3.25, 4.99, 10.61], "N22": [2.95, 7.29, 5.24], "N23": [2.13, 9.75, 4.33], "N27": [7.37, 10.39, 0.15], "N30": [2.9, 10.04, 1.78], "N31": [2.78, 9.87, 6.88], "N35": [4.7, 6.85, 0.12], "N37": [0.11, 0.31, 3.88], "O44": [6.33, 8.27, 1.62], "O45": [4.13, 4.12, 6.14], "O46": [6.69, 2.46, 2.27], "O48": [10.96, 9.44, 8.18], "O49": [9.71, 1.97, 0.88], "O53": [4.38, 9.42, 10.63], "O56": [10.67, 6.57, 3.83], "O57": [11.39, 5.76, 1.42], "O58": [8.75, 0.93, 3.81], "O62": [7.96, 8.56, 4.66], "O63": [8.36, 8.45, 9.5], "O66": [6.72, 10.09, 6.36], "O67": [4.23, 8.31, 3.18], "O69": [10.18, 7.19, 10.71], "O72": [10.82, 9.26, 3.31], "O73": [2.19, 2.46, 5.7], "O74": [1.35, 7.41, 2.77], "O75": [5.08, 5.88, 4.02], "O77": [0.76, 11.08, 0.87], "O79": [10.03, 10.45, -0.28], "O83": [7.02, 10.57, 2.79], "O84": [4.31, 0.98, 1.35], "O85": [5.43, 8.09, 5.46], "O86": [5.29, 10.54, 8.61], "O87": [10.06, 10.08, 5.96], "O88": [8.86, 8.89, 2.01], "O89": [2.1, 6.82, -0.3], "O90": [0.43, 8.47, 0.84], "Si91": [4.47, 7.29, 4.48], "Si92": [2.24, 8.7, 5.79], "Si96": [8.47, 9.95, 10.08], "Si98": [7.4, 9.48, 1.61], "Si104": [3.63, 9.81, 3.28], "Si105": [2.63, 4.04, 5.6], "Si108": [10.78, 8.79, 6.69], "C111": [12.53, 0.47, 4.54]}}, {"charge": "+2", "unpaired_electrons": 0, "carriers": "on or beside the defect", "lowest_of_the_charges_tried_at_fermi_levels": "below 2.33 eV", "formation_energy_in_r2scan_ev": -1.11, "correction_included_in_hse06_ev": 0.62, "bonds_of_the_added_C": "N at 1.28, N at 1.44, Hf at 2.31 Å", "other_minima": [{"uncorrected_energy_over_this_in_hse06_ev": 0.3, "unpaired_electrons": 0}], "unpaired_electrons_tried_in_either_method": [0, 2], "starts": {"HSE06": 2, "r²SCAN": 31}, "largest_force_ev_per_angstrom": 0.032, "relaxed_positions_of_atoms_that_moved_over_0.15_angstrom": {"Hf4": [0.6, 2.26, 4.32], "Hf5": [-0.76, 7.13, 1.91], "Hf7": [9.48, 0.4, 7.96], "Hf8": [0.89, 9.58, 2.4], "Hf9": [3.25, 8.34, 0.39], "Hf10": [9.08, 9.98, 3.95], "Hf11": [5.63, 11.13, 10.56], "Hf13": [1.23, 6.38, 4.36], "Hf14": [5.35, 1.18, 3.15], "Hf19": [0.37, 7.71, 9.94], "N21": [8.34, 10.99, 8.77], "N22": [2.94, 7.28, 5.24], "N23": [2.12, 9.75, 4.34], "N27": [7.34, 10.35, 0.16], "N29": [3.94, 0.1, 4.25], "N30": [2.89, 10.02, 1.79], "N31": [2.78, 9.86, 6.87], "N35": [4.62, 6.91, 0.02], "N37": [0.09, 0.3, 3.87], "O44": [6.27, 8.22, 1.6], "O45": [4.13, 4.1, 6.12], "O46": [6.69, 2.44, 2.27], "O48": [10.94, 9.45, 8.17], "O49": [9.72, 1.98, 0.89], "O50": [5.98, 2.51, 5.05], "O53": [4.3, 9.59, 10.69], "O56": [10.66, 6.57, 3.85], "O57": [11.37, 5.77, 1.44], "O58": [8.72, 0.91, 3.79], "O62": [7.93, 8.54, 4.67], "O63": [8.36, 8.45, 9.49], "O66": [6.71, 10.09, 6.35], "O67": [4.25, 8.33, 3.23], "O69": [10.15, 7.16, 10.72], "O71": [5.79, 1.69, 9.68], "O72": [10.79, 9.26, 3.3], "O73": [2.17, 2.46, 5.7], "O74": [1.33, 7.42, 2.76], "O75": [5.08, 5.88, 4.02], "O77": [0.76, 11.07, 0.86], "O79": [9.99, 10.47, -0.26], "O83": [6.98, 10.53, 2.78], "O84": [4.32, 1.02, 1.37], "O85": [5.42, 8.05, 5.53], "O86": [5.3, 10.54, 8.62], "O87": [10.04, 10.06, 5.95], "O88": [8.81, 8.84, 2.02], "O90": [0.34, 8.49, 0.85], "Si91": [4.46, 7.29, 4.51], "Si92": [2.23, 8.7, 5.79], "Si94": [6.89, 8.56, 5.89], "Si96": [8.45, 9.95, 10.09], "Si97": [8.67, 6.95, 10.02], "Si98": [7.35, 9.42, 1.6], "Si104": [3.62, 9.81, 3.29], "Si105": [2.62, 4.04, 5.58], "Si108": [10.77, 8.78, 6.69], "C111": [12.51, 0.46, 4.54]}}, {"charge": "+1", "unpaired_electrons": 1, "carriers": "on or beside the defect", "formation_energy_in_r2scan_ev": 0.65, "correction_included_in_hse06_ev": 0.2, "bonds_of_the_added_C": "N at 1.38, N at 1.47, Hf at 2.22, Hf at 2.26 Å", "atoms_with_most_spin": [{"atom": "C111", "spin": 0.47}, {"atom": "N37", "spin": 0.2, "from_the_added_atom_angstrom": 1.4, "bonds": "C at 1.38, Hf at 2.09, Hf at 2.17, Hf at 2.52 Å"}], "other_minima": [{"uncorrected_energy_over_this_in_hse06_ev": 0.08, "unpaired_electrons": 1}], "unpaired_electrons_tried_in_either_method": [1], "starts": {"HSE06": 3, "r²SCAN": 38}, "largest_force_ev_per_angstrom": 0.039, "relaxed_positions_of_atoms_that_moved_over_0.15_angstrom": {"Hf2": [8.52, 2.48, 2.62], "Hf3": [8.0, 2.81, 5.93], "Hf4": [0.48, 2.06, 4.25], "Hf5": [-0.33, 6.93, 1.9], "Hf8": [0.83, 9.67, 2.49], "Hf10": [9.44, 10.39, 4.15], "Hf12": [2.78, 0.5, 5.97], "Hf14": [5.02, 1.36, 3.09], "Hf16": [3.44, 5.16, 10.7], "N23": [2.1, 9.75, 4.39], "N27": [7.35, 10.2, 0.01], "N29": [3.92, 0.14, 4.35], "N32": [2.09, 4.55, 4.02], "N33": [7.94, 4.04, 3.98], "N35": [4.74, 7.15, 0.19], "N37": [-0.29, 0.12, 4.16], "N40": [6.36, 3.01, 7.54], "O41": [0.46, 1.89, 7.99], "O42": [11.33, 4.82, 7.8], "O44": [6.78, 8.18, 1.84], "O45": [4.11, 4.03, 6.11], "O46": [6.57, 2.43, 2.28], "O48": [11.09, 9.43, 8.32], "O50": [5.94, 2.48, 5.03], "O51": [1.76, 2.38, 2.5], "O52": [4.89, 4.22, 9.7], "O53": [4.08, 9.91, 10.92], "O55": [3.0, 4.45, 1.26], "O58": [8.61, 1.44, 4.31], "O59": [7.96, 0.95, 6.66], "O63": [8.57, 8.38, 9.39], "O65": [1.76, 5.09, 6.46], "O72": [10.56, 9.14, 2.97], "O73": [2.06, 2.47, 5.64], "O74": [1.43, 7.39, 2.87], "O77": [0.65, 11.12, 0.96], "O79": [10.02, 10.34, -0.22], "O80": [4.19, 3.24, 3.23], "O83": [5.84, 10.68, 1.88], "O84": [4.05, 1.53, 1.23], "O88": [8.28, 10.44, 2.53], "O89": [2.12, 6.81, -0.19], "O90": [0.64, 8.48, 0.87], "Si92": [2.35, 8.72, 5.83], "Si93": [6.29, 6.94, 0.85], "Si96": [8.5, 9.86, 10.04], "Si98": [7.16, 9.75, 1.62], "Si105": [2.6, 4.01, 5.56], "Si110": [2.72, 3.73, 2.64], "C111": [12.36, 0.41, 4.71]}}, {"charge": "0", "unpaired_electrons": 0, "carriers": "on or beside the defect", "formation_energy_in_r2scan_ev": 2.53, "bonds_of_the_added_C": "N at 1.46, N at 1.50, Hf at 2.15, Hf at 2.16 Å", "other_minima": [{"uncorrected_energy_over_this_in_hse06_ev": 0.76, "unpaired_electrons": 0}], "unpaired_electrons_tried_in_either_method": [0, 2], "starts": {"HSE06": 3, "r²SCAN": 47}, "largest_force_ev_per_angstrom": 0.028, "relaxed_positions_of_atoms_that_moved_over_0.15_angstrom": {"Hf2": [8.5, 2.48, 2.62], "Hf3": [7.98, 2.82, 5.93], "Hf4": [0.43, 1.98, 4.25], "Hf8": [0.82, 9.75, 2.55], "Hf10": [9.49, 10.42, 4.15], "Hf12": [2.68, 0.49, 5.94], "Hf14": [5.01, 1.36, 3.12], "Hf16": [3.43, 5.17, 10.72], "N23": [2.12, 9.74, 4.4], "N27": [7.36, 10.2, 0.0], "N29": [3.93, 0.13, 4.36], "N32": [2.1, 4.57, 4.03], "N33": [7.93, 4.05, 3.98], "N35": [4.72, 7.16, 0.2], "N37": [-0.43, 0.06, 4.22], "O41": [0.46, 1.91, 8.0], "O44": [6.78, 8.2, 1.84], "O45": [4.08, 4.01, 6.12], "O46": [6.55, 2.45, 2.27], "O48": [11.1, 9.44, 8.33], "O50": [5.92, 2.48, 5.04], "O51": [1.74, 2.39, 2.5], "O52": [4.87, 4.22, 9.71], "O53": [4.11, 9.89, 10.92], "O55": [2.99, 4.46, 1.27], "O58": [8.52, 1.45, 4.31], "O59": [7.95, 0.97, 6.67], "O60": [10.47, 3.4, 2.94], "O63": [8.58, 8.38, 9.38], "O65": [1.75, 5.09, 6.48], "O72": [10.59, 9.11, 2.98], "O73": [2.03, 2.47, 5.62], "O74": [1.47, 7.34, 2.87], "O77": [0.64, 11.17, 0.98], "O79": [10.04, 10.33, -0.24], "O80": [4.17, 3.25, 3.24], "O83": [5.89, 10.71, 1.89], "O84": [4.05, 1.53, 1.24], "O87": [10.36, 10.2, 6.14], "O88": [8.35, 10.43, 2.49], "O89": [2.1, 6.81, -0.17], "Si92": [2.36, 8.73, 5.84], "Si93": [6.28, 6.95, 0.85], "Si98": [7.19, 9.76, 1.62], "Si105": [2.57, 4.0, 5.56], "Si110": [2.71, 3.74, 2.65], "C111": [12.34, 0.42, 4.75]}}, {"charge": "−1", "unpaired_electrons": 1, "carriers": "on or beside the defect", "formation_energy_in_r2scan_ev": 4.03, "correction_included_in_hse06_ev": 0.05, "bonds_of_the_added_C": "N at 1.37, Si at 1.83, Si at 1.89, Hf at 2.34 Å", "atoms_with_most_spin": [{"atom": "C111", "spin": 0.35}, {"atom": "N23", "spin": 0.28, "from_the_added_atom_angstrom": 1.4, "bonds": "C at 1.37, Hf at 2.06, Hf at 2.19, Hf at 2.34 Å"}], "other_minima": [{"uncorrected_energy_over_this_in_hse06_ev": 0.16, "unpaired_electrons": 1}, {"uncorrected_energy_over_this_in_hse06_ev": 1.53, "unpaired_electrons": 1, "carriers": "some trapped elsewhere in the film"}], "unpaired_electrons_tried_in_either_method": [1, 3], "starts": {"HSE06": 3, "r²SCAN": 47}, "largest_force_ev_per_angstrom": 0.035, "relaxed_positions_of_atoms_that_moved_over_0.15_angstrom": {"N23": [1.58, 11.04, 4.48], "N37": [-1.21, 0.44, 3.56], "O73": [2.02, 2.35, 5.64], "Si92": [2.38, 8.71, 5.85], "C111": [13.13, -0.79, 4.5]}}, {"charge": "−2", "unpaired_electrons": 0, "carriers": "on or beside the defect", "lowest_of_the_charges_tried_at_fermi_levels": "above 2.33 eV", "formation_energy_in_r2scan_ev": 5.54, "correction_included_in_hse06_ev": 0.37, "bonds_of_the_added_C": "N at 1.44, Si at 1.80, Si at 1.84, Hf at 2.26 Å", "unpaired_electrons_tried_in_either_method": [0, 2], "starts": {"HSE06": 1, "r²SCAN": 41}, "largest_force_ev_per_angstrom": 0.03, "relaxed_positions_of_atoms_that_moved_over_0.15_angstrom": {"Hf4": [0.28, 1.79, 4.24], "Hf12": [2.87, 0.4, 5.82], "N23": [1.61, 11.1, 4.43], "N37": [-1.26, 0.44, 3.56], "O53": [4.29, 9.6, 10.81], "O61": [0.85, 7.95, 6.1], "O73": [2.01, 2.37, 5.68], "C111": [13.16, -0.81, 4.47]}}, {"charge": "−3", "unpaired_electrons": 1, "carriers": "some trapped elsewhere in the film", "formation_energy_in_r2scan_ev": 9.18, "correction_included_in_hse06_ev": 0.88, "bonds_of_the_added_C": "N at 1.44, Si at 1.80, Si at 1.84, Hf at 2.26 Å", "atoms_with_most_spin": [{"atom": "Hf18", "spin": 0.36, "from_the_added_atom_angstrom": 6.5, "bonds": "O at 1.99, O at 2.09, O at 2.11, N at 2.12, N at 2.28 Å"}, {"atom": "Hf13", "spin": 0.14, "from_the_added_atom_angstrom": 3.6, "bonds": "O at 1.93, N at 2.07, N at 2.16, O at 2.17, O at 2.31, O at 2.36 Å"}], "other_minima": [{"uncorrected_energy_over_this_in_hse06_ev": 0.3, "unpaired_electrons": 1}], "unpaired_electrons_tried_in_either_method": [1], "starts": {"HSE06": 2, "r²SCAN": 30}, "largest_force_ev_per_angstrom": 0.032, "relaxed_positions_of_atoms_that_moved_over_0.15_angstrom": {"Hf4": [0.23, 1.79, 4.29], "Hf12": [2.86, 0.4, 5.82], "N23": [1.6, 11.11, 4.44], "N32": [2.28, 4.52, 4.1], "N34": [10.41, 3.08, 5.63], "N37": [-1.26, 0.45, 3.53], "O45": [4.03, 3.98, 6.28], "O53": [4.3, 9.59, 10.8], "O56": [10.74, 6.57, 3.72], "O61": [0.83, 7.94, 6.1], "O65": [1.78, 5.08, 6.54], "O73": [2.0, 2.39, 5.7], "Si105": [2.55, 3.92, 5.66], "C111": [13.16, -0.8, 4.46]}}]}